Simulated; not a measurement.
{"material": "amorphous B₄₀H₂₇C₂₃N₁₀ at 1.783 g/cm³", "family": "covalent amorphous films", "design": {"base": "B", "second": "N", "second_percent": 10, "third": "H", "third_percent": 27, "fourth": "C", "fourth_percent": 23, "packing": 70}, "nominal_atomic_percent": {"B": 40.0, "C": 23.0, "H": 27.0, "N": 10.0}, "method": "One cell of this glass, which learned potentials quenched from the melt and DFT then relaxed. One cell's values scatter about the glass's. Springs hindered gas molecules from forming while it was hot, and where there is Si they also hinder any O from bonding to C or H. The density is an input. So fast a quench leaves far more dangling bonds than a real film has, and the composition may really crystallise or unmix. VASP then calculated the cells in r²SCAN+rVV10 at one k-point, without spin. A cell counts as relaxed if no force is over 0.15 eV/Å. A learned potential proposes how the ions follow a strain or a field, and directions in which it slides are pinned. That can leave one cell's modulus a fifth too high. The moduli are Voigt's averages, an upper bound. Neighbours are counted within 0.4 Å of the sum of their covalent radii but not across four-membered rings, and their means are over the atoms other than hydrogen. The mean bond length averages each kind of bond's median, and leaves out bonds to hydrogen. The formation energy is from the elements' crystals and molecules, whose runs had their own cutoff and k-meshes, with no correction. The electrons' responses are plain r²SCAN's. The spectrum is of independent electrons on a finer mesh, with the empty bands raised by HSE06's shift. The index is at 633 nm, from ε∞ in a finite field, with that spectrum's dispersion. A defect's absorption can pull a cell's index below √ε∞.", "check_against_measurements": {"summary": "Against measurements on deposited films, at their measured densities, this method's mean error, and its root-mean-square error in a change, were: Young's modulus 15% high and 31% (9 cases, and 4 with no value); index 31% high and 76% (10 cases, and 7 with no value); dielectric constant κ 4% low and 23% (13 cases, and 1 with no value). Over amorphous materials of all sorts, they were 1% high and 2% for 50 bond lengths, and 1% high and 13% for 53 coordination numbers. The index did no better than predicting no change. No formation energy or thermal conductivity was compared.", "properties": {"Young's modulus": {"bar": "missed, with an error in a change of 31%, against a bar of 22% and 143% for predicting no change", "least_change_taken_as_resolved": "37%"}, "dielectric constant κ": {"bar": "missed, with an error in a change of 23%, against a bar of 15% and 40% for predicting no change", "least_change_taken_as_resolved": "27%"}, "mean bond length": {"bar": "missed, with an error in a change of 2.7% among films, against a bar of 2% and 22% for predicting no change", "least_change_taken_as_resolved": "4%"}, "mean coordination number": {"bar": "missed, with an error in a change of 13% (15% among films), against a bar of 10% and 69% for predicting no change", "least_change_taken_as_resolved": "17%"}}, "failed": {"refractive index": "an error in a change of 76%, against a bar of 3.5% and 18% for predicting no change"}}, "atoms_in_the_cell": {"B": 49, "C": 28, "H": 33, "N": 12}, "density_g_per_cm3": 1.783, "youngs_modulus_gpa": 127.682, "mean_coordination": 3.843, "mean_bond_length_angstrom": 1.613, "formation_energy_ev_per_atom": -0.056, "pressure_gpa": -0.172, "bulk_modulus_gpa": 84.141, "shear_modulus_gpa": 51.192, "hse06_gap_between_levels_at_gamma_ev": 0.824, "failures": ["It gave no response to a field. Its ε∞ was very uneven or far too large, as a level in the gap can make it, and is left out."], "structure_from_the_learned_potential": {"cubic_cell_side_angstrom": 9.98, "positions_angstrom": {"B": [[5.0, 7.286, 5.553], [1.862, 9.063, 0.201], [6.751, 0.755, 1.86], [5.724, 7.947, 8.163], [2.18, 1.668, 3.939], [3.456, 3.267, 3.395], [0.941, 3.887, 4.223], [2.501, 6.718, 3.023], [7.696, 0.664, 4.57], [2.507, 0.192, 2.823], [1.162, 6.519, 7.616], [9.925, 6.986, 2.0], [5.015, 7.217, 0.943], [3.6, 9.723, 9.919], [6.6, 6.676, 1.025], [3.711, 7.677, 1.786], [7.867, 6.683, 3.716], [5.423, 2.517, 6.624], [1.546, 6.576, 1.47], [0.126, 6.112, 3.512], [8.871, 6.323, 7.653], [8.029, 2.102, 9.662], [4.48, 8.093, 9.472], [8.653, 4.033, 7.716], [5.363, 4.693, 5.763], [7.425, 7.208, 9.494], [8.234, 7.466, 2.198], [5.872, 8.874, 3.578], [2.164, 5.196, 2.387], [4.268, 1.284, 4.679], [9.149, 0.889, 2.615], [5.517, 1.611, 9.342], [5.733, 6.623, 9.387], [8.687, 4.819, 9.86], [0.339, 5.257, 1.746], [9.967, 2.828, 0.856], [7.285, 8.504, 1.198], [6.39, 9.098, 6.174], [2.984, 9.179, 1.509], [3.507, 5.549, 6.945], [6.414, 3.873, 8.699], [9.332, 8.632, 1.573], [3.934, 7.336, 3.359], [2.544, 7.551, 0.591], [8.974, 9.655, 9.428], [9.015, 5.042, 5.457], [9.915, 2.796, 6.107], [9.94, 2.081, 8.497], [4.719, 8.955, 1.156]], "C": [[4.702, 2.296, 3.564], [6.643, 1.684, 0.477], [4.426, 5.827, 5.659], [3.028, 0.388, 4.308], [6.718, 9.085, 8.512], [0.254, 1.933, 2.249], [4.325, 5.194, 8.117], [2.892, 8.398, 9.145], [3.312, 4.187, 2.118], [8.859, 1.002, 8.535], [5.434, 5.085, 8.792], [2.285, 3.145, 4.476], [7.646, 8.845, 9.591], [1.706, 1.499, 2.454], [8.584, 0.956, 5.883], [1.968, 5.595, 6.678], [7.75, 1.278, 3.059], [0.067, 1.289, 5.739], [0.973, 2.432, 9.601], [8.152, 0.67, 7.216], [8.673, 6.25, 9.216], [6.828, 9.364, 4.713], [4.023, 1.178, 9.386], [0.225, 9.355, 0.392], [9.926, 7.405, 7.165], [7.051, 9.786, 7.347], [1.08, 7.35, 3.137], [6.0, 9.377, 2.034]], "H": [[9.924, 7.65, 6.107], [9.467, 9.595, 2.69], [0.37, 0.391, 0.775], [6.769, 6.437, 4.085], [3.255, 3.579, 1.212], [2.635, 8.213, 8.107], [0.971, 8.37, 3.48], [1.356, 6.347, 8.775], [6.839, 2.039, 7.873], [9.956, 2.657, 3.031], [0.411, 1.057, 4.732], [1.591, 1.593, 9.885], [9.824, 8.295, 7.788], [9.516, 6.804, 9.627], [6.875, 5.581, 1.423], [7.7, 8.666, 4.635], [7.808, 2.374, 3.054], [5.608, 2.871, 3.731], [3.485, 1.466, 8.483], [6.373, 2.659, 0.947], [4.813, 1.784, 2.605], [3.636, 1.873, 0.169], [8.768, 2.272, 0.655], [0.661, 0.706, 6.448], [2.606, 3.121, 5.518], [2.301, 1.994, 1.689], [1.604, 3.279, 9.336], [3.827, 5.624, 4.76], [2.762, 9.628, 5.059], [4.29, 0.763, 6.721], [1.77, 5.772, 5.622], [4.243, 4.752, 1.978], [1.552, 4.612, 6.95]], "N": [[5.938, 2.51, 8.107], [9.662, 3.101, 7.475], [9.579, 4.329, 0.881], [9.813, 3.865, 5.151], [4.65, 1.458, 6.081], [5.559, 8.006, 6.636], [0.887, 4.848, 3.15], [5.982, 3.58, 5.895], [8.943, 6.041, 4.4], [7.864, 3.748, 9.054], [4.927, 7.855, 4.156], [8.489, 5.18, 6.826]]}}, "structure_relaxed_by_dft": {"cubic_cell_side_angstrom": 9.98, "positions_angstrom": {"B": [[5.028, 7.263, 5.529], [1.862, 9.034, 0.159], [6.734, 0.799, 1.861], [5.758, 7.937, 8.127], [2.174, 1.742, 4.02], [3.466, 3.253, 3.429], [0.978, 3.917, 4.274], [2.48, 6.807, 2.945], [7.688, 0.68, 4.576], [2.475, 0.142, 2.79], [1.158, 6.581, 7.586], [9.877, 6.88, 1.943], [4.973, 7.15, 0.943], [3.677, 9.702, 9.878], [6.595, 6.627, 1.0], [3.724, 7.693, 1.792], [7.893, 6.627, 3.666], [5.42, 2.513, 6.599], [1.556, 6.539, 1.42], [0.148, 6.103, 3.5], [8.883, 6.308, 7.627], [8.011, 2.118, 9.644], [4.524, 8.118, 9.468], [8.682, 4.024, 7.712], [5.418, 4.66, 5.741], [7.421, 7.194, 9.426], [8.167, 7.426, 2.125], [5.929, 8.83, 3.567], [2.201, 5.202, 2.397], [4.229, 1.24, 4.685], [9.144, 0.969, 2.805], [5.508, 1.627, 9.305], [5.772, 6.634, 9.346], [8.681, 4.794, 9.84], [0.3, 5.224, 1.739], [9.972, 2.802, 0.885], [7.281, 8.558, 1.178], [6.35, 9.146, 6.174], [2.98, 9.197, 1.48], [3.542, 5.519, 6.928], [6.375, 3.896, 8.714], [9.32, 8.382, 1.345], [3.964, 7.31, 3.35], [2.586, 7.508, 0.596], [8.958, 9.673, 9.425], [9.03, 5.051, 5.457], [9.957, 2.839, 6.148], [9.97, 2.076, 8.52], [4.74, 8.96, 1.145]], "C": [[4.666, 2.222, 3.544], [6.618, 1.703, 0.467], [4.48, 5.804, 5.629], [2.962, 0.38, 4.314], [6.687, 9.13, 8.505], [0.238, 1.989, 2.305], [4.362, 5.081, 8.039], [2.905, 8.353, 9.139], [3.352, 4.188, 2.165], [8.849, 1.022, 8.543], [5.423, 5.097, 8.847], [2.309, 3.187, 4.554], [7.644, 8.849, 9.59], [1.67, 1.493, 2.555], [8.573, 0.965, 5.902], [2.002, 5.684, 6.663], [7.674, 1.373, 3.085], [0.059, 1.339, 5.765], [0.988, 2.372, 9.659], [8.127, 0.707, 7.214], [8.688, 6.224, 9.182], [6.86, 9.353, 4.704], [4.025, 1.17, 9.346], [0.21, 9.312, 0.408], [9.892, 7.424, 7.133], [6.972, 9.866, 7.364], [1.03, 7.397, 3.009], [6.054, 9.348, 2.021]], "H": [[9.868, 7.685, 6.073], [9.519, 9.852, 3.156], [0.294, 0.292, 0.943], [6.792, 6.336, 4.01], [3.27, 3.575, 1.258], [2.685, 8.105, 8.104], [0.893, 8.45, 3.245], [1.344, 6.406, 8.751], [6.825, 2.103, 7.852], [9.955, 2.776, 3.037], [0.395, 1.118, 4.748], [1.575, 1.507, 9.959], [9.766, 8.313, 7.764], [9.535, 6.786, 9.58], [6.872, 5.501, 1.337], [7.675, 8.594, 4.815], [7.682, 2.474, 3.048], [5.58, 2.798, 3.697], [3.46, 1.472, 8.457], [6.374, 2.696, 0.924], [4.744, 1.732, 2.563], [3.645, 1.844, 0.159], [8.753, 2.237, 0.666], [0.671, 0.733, 6.448], [2.668, 3.185, 5.592], [2.32, 1.931, 1.779], [1.663, 3.201, 9.414], [3.867, 5.595, 4.737], [2.65, 9.671, 5.106], [4.255, 0.776, 6.742], [1.818, 5.843, 5.595], [4.304, 4.72, 2.02], [1.551, 4.716, 6.953]], "N": [[5.915, 2.539, 8.09], [9.752, 3.14, 7.528], [9.556, 4.292, 0.876], [9.835, 3.885, 5.169], [4.629, 1.441, 6.075], [5.542, 8.018, 6.611], [0.944, 4.869, 3.173], [6.018, 3.524, 5.822], [8.985, 6.069, 4.396], [7.861, 3.732, 9.026], [4.977, 7.824, 4.136], [8.487, 5.17, 6.81]]}}, "run_times": ["melt and quenches on learned NEPs in LAMMPS, and an anneal on PET-MAD-S 1.6, 6 runs (122 atoms): 5,360 to 6,363 s each on 4 vCPUs (AMD EPYC).", "r²SCAN+rVV10 relaxation in VASP, 6 runs (122 atoms): 328 to 891 s each on 16 vCPUs (AMD EPYC, Intel Xeon).", "r²SCAN response to a field in VASP, 4 runs (122 atoms): 956 to 1,902 s each on 16 vCPUs (AMD EPYC).", "r²SCAN+rVV10 force constants in VASP, 3 runs (122 atoms): 709 to 800 s each on 16 vCPUs (AMD EPYC).", "r²SCAN+rVV10 elastic constants in VASP, 6 runs (122 atoms): 580 to 1,493 s each on 16 vCPUs (AMD EPYC, Intel Xeon).", "HSE06 levels in VASP, 4 runs (122 atoms): 49 to 127 s each on 16 vCPUs (AMD EPYC, Intel Xeon).", "r²SCAN optical spectrum in VASP, 4 runs (122 atoms): 326 to 566 s each on 16 vCPUs (AMD EPYC).", "r²SCAN+rVV10 force constants in VASP, with no result: 345 s on 16 vCPUs (AMD EPYC)."]}